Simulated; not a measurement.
{"formula": "Y2MgRhO6", "space_group": "P2_1/c", "property": "dielectric response", "method": {"name": "PBEsol+U (U = 3.5 eV on Rh) perturbation theory, at 0 K, in its magnetic order", "program": "dft", "known_error": "In our tests of PBEsol on magnetic insulators, nearly all with a U, the electronic permittivity was typically 17% above the measured one (17 crystals, whose mean errors ran from 5 to 40%), and the static one typically 15% off, mostly too high, and at worst by about 43% (19, many measured at room temperature), but no tested crystal had a moment on a 4d or 5d metal."}, "notes": ["The indices and the reflectance, at normal incidence, hold well below the gap and above the vibrations, and the polarisability is by Clausius and Mossotti's relation. A single permittivity is a mean over directions, and the single index and the reflectance follow from the mean electronic permittivity. The principal indices are listed lowest first, and the birefringence is their spread.", "Tensors have x along a and y in the plane of a and b, and a Born tensor is that of the atom at its site's listed position, with a row for each direction of the field. An element's sites are numbered in the structure's order.", "The listed frequencies are harmonic, at Γ and transverse, with each degenerate set given once. Stability away from Γ wasn't calculated.", "The remaining notes are on the crystal's structure and ground state.", "r²SCAN can choose the wrong magnetic order, or give one to a crystal that really has none."], "caution": "Some of these results are doubtful; see the notes after them.", "values": {"static_permittivity": 19.6, "electronic_permittivity": 7.67, "ionic_permittivity": 11.9, "refractive_index": 2.77, "principal_refractive_indices": [2.518, 2.882, 2.894], "birefringence": 0.377, "reflectance_below_the_gap": 0.22, "electronic_polarisability_Å3_per_formula_unit": 18.5, "static_permittivity_tensor": [[17.5, 0, 0.6], [0, 19.3, 0], [0.6, 0, 22.0]], "electronic_permittivity_tensor": [[6.35, 0, -0.18], [0, 8.38, 0], [-0.18, 0, 8.29]], "born_charges_e": [{"site": "Y", "mean": 3.92, "tensor": [[3.94, 0.14, -0.33], [-0.66, 4.14, 0.26], [0.18, 0.38, 3.68]]}, {"site": "Mg", "mean": 2.55, "tensor": [[2.4, -0.11, 0.46], [0.61, 2.63, 0.08], [-0.44, 0, 2.62]]}, {"site": "Rh", "mean": 3.53, "tensor": [[2.81, -1.03, 0.5], [-1.19, 3.77, 0.5], [0.1, 0.19, 4.01]]}, {"site": "O1", "mean": -2.38, "tensor": [[-2.21, -0.21, -0.54], [-0.33, -2.05, -0.03], [-0.63, 0.33, -2.88]]}, {"site": "O2", "mean": -2.22, "tensor": [[-2.43, 0.23, 0.07], [0.14, -2.19, -0.11], [0.38, -0.05, -2.03]]}, {"site": "O3", "mean": -2.36, "tensor": [[-1.91, -0.59, 0.31], [-0.6, -3.1, 0.39], [0.23, 0.6, -2.08]]}], "infrared_active_frequencies_cm-1": [87, 145, 145, 179, 181, 186, 192, 198, 224, 263, 289, 308, 312, 319, 329, 348, 359, 361, 368, 396, 418, 428, 434, 467, 468, 493, 505, 558, 566, 582, 585, 585, 614], "permittivity_that_each_adds": [0.05, 0.02, 1.01, 0.05, 1.55, 0.35, 2.05, 0.16, 0.97, 0.0, 0.79, 0.22, 0.0, 0.6, 0.01, 0.11, 0.01, 0.35, 0.12, 0.67, 0.16, 0.04, 0.56, 0.08, 0.71, 0.03, 0.01, 0.06, 0.49, 0.43, 0.24, 0.0, 0.05], "other_optical_frequencies_cm-1": [131, 140, 141, 151, 164, 209, 252, 265, 283, 297, 315, 339, 397, 403, 423, 446, 453, 495, 538, 542, 549, 612, 626, 654], "highest_polar_longitudinal_frequency_cm-1": 663}, "structure": {"cell": {"a": 5.295, "b": 5.64, "c": 9.279, "beta": 125.14}, "sites": [["Y", "4e", 0.2703, 0.0728, 0.7474], ["Mg", "2a", 0, 0, 0], ["Rh", "2d", 0.5, 0, 0.5], ["O", "4e", 0.1378, 0.0404, 0.2537], ["O", "4e", 0.2491, 0.6952, 0.0597], ["O", "4e", 0.3773, 0.2015, 0.0598]], "relaxed_in": "r²SCAN", "starting_structure": "a calculated one from the Open Quantum Materials Database"}, "ground_state": {"method": "r²SCAN", "program": "dft", "energy_above_hull_meV_per_atom": 20, "magnetic_order": "antiferromagnetic"}, "notes_on_the_results": {"notes": ["In r²SCAN the gap is under 0.3 eV, so the crystal was relaxed again in PBEsol+U, with a U of 3.5 eV on Rh. These results are for that crystal, and the structure that is given is the one from which it began. The new cell is 1.0% smaller, and its gap on the k-mesh is 0.66 eV.", "The k-mesh may be coarse for the vibrations. It wasn't refined further, since a small error in their forces would change the static permittivity by under 4%.", "The least direct gap is only 0.65 eV in PBEsol+U, whose gaps are usually too narrow, so the electronic permittivity and the figures that grow with it may be too large. In our tests r²SCAN's ε∞ was 7% above measurement in GaAs, but 29% in Cu₂O, whose band edge has d states.", "Of the 11.9 that the ions add to the mean permittivity, 2.05 comes from the vibration at 192 cm⁻¹ (kinetic energy 51% Y, 25% Rh and 22% O), 1.55 from that at 181 cm⁻¹ (67% Y and 21% O) and 1.01 from that at 145 cm⁻¹ (42% Rh, 33% Y and 25% O). The polar vibrations' mean frequency, weighted by what each adds and taken over inverse squares, is 230 cm⁻¹.", "The lowest optical vibration's kinetic energy is 58% Y, 22% O and 18% Rh, and the highest one's 100% O.", "With so narrow a gap the electronic permittivity can be far off.", "The structure's symmetry forbids piezoelectricity.", "A separate calculation in HSE06, on the structure that is given, gave a mean electronic permittivity of 5.00. HSE06 was usually the nearer to measurement in our tests on magnets, so this record's electronic permittivity and indices may be too high by more than its known error says. But with so narrow a gap HSE06's can be far off too.", "The remaining notes are on the crystal's structure and ground state.", "Without a U, the gap in r²SCAN of a compound with moments on an open d shell can be several times too narrow.", "The ground state leaves out spin–orbit coupling, which is strong on Rh, and can change or remove the moments, and with them the order and any gap."]}, "run_times": {"this_property": ["PBEsol+U single point, 4 runs (40 atoms, spin-polarised): from 11 s (24 k-points) to 45 s (96 k-points) on 16 vCPUs (AMD EPYC), summing to 1.7 min.", "PBEsol+U search for the lowest filling of the orbitals (40 atoms, 9 k-points, spin-polarised, light settings): 7.6 min on 4 vCPUs (Intel Xeon).", "PBEsol+U relaxation (40 atoms, 48 k-points, spin-polarised, 6 steps): 64 s on 16 vCPUs (Intel Xeon).", "PBEsol+U single point with band energies, 2 runs (40 atoms, 96 k-points, spin-polarised): 31 s (bands at 9 k-points) and 68 s (bands at 115 k-points) on 16 vCPUs (AMD EPYC).", "PBEsol+U DFPT Γ-point phonons, permittivity and Born charges with their ground state (40 atoms, 96 k-points, further k-points of its own for the field's response, spin-polarised): 35 min on 16 vCPUs (Intel Xeon).", "Together these used 11 vCPU-hours."]}}